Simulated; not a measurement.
{"title": "CF₄ breaking its C–F bond, on bare Pd(111)", "sort": "an etchant's dissociation", "process": "chemical etching, by neutral molecules or atoms in a vacuum, with no ions, light or solvent", "equation": "the surface + CF₄(g) → CF₃ (on 1 Pd) + F (on 3 Pd)", "notation": "A star marks an atom that is bound to the rest of the solid, a dot a dangling bond, and (g) one molecule or atom in the gas.", "surface": "bare Pd(111).", "molecules": ["CF₄, carbon tetrafluoride"], "series": [{"series": "A molecule breaks one of its bonds on a bare surface (the surface: bare Pd(111))", "what_changes": "the etchant", "here": "CF₄"}, {"series": "A molecule breaks one of its bonds on a bare surface (the etchant: CF₄)", "what_changes": "the surface and its site", "here": "bare Pd(111)"}], "method": {"slab": "The slab was cut from the bulk crystal, with 4 atomic layers. The lowest 2 are held at the bulk's places. For this record DFT relaxed all but the 32 held atoms of the slab's 64 (Pd₆₄), in a periodic cell of 11.00 by 11.00 Å at 120° (1.05 nm²) that is 25 Å high.", "dft": "Plane-wave PAW DFT, with a cutoff of 570 eV (around which the plane waves fade out), a 3×3 mesh of k-points shifted from Γ by 0.5 and 0.5 of a step, Gaussian smearing of 0.2 eV and a dipole correction. Each gas is one molecule in a box, at the same cutoff. Structures were converged on r²SCAN+rVV10's own forces, to 0.03 eV/Å unless a doubt says otherwise, by our optimiser, in which a learned potential only chooses the next point. Each energy is then a single point with a search for lower electronic states, magnetic ones included. That search keeps the metal's magnetic order.", "search": "Paths were searched with the potential PET-MAD (PET-MAD-S 1.6, learned from r²SCAN without spin), with D3(BJ) added. From 2 choices of reacting atoms it relaxed 107 poses with the bonds half made, tried to climb from 19 of them to saddles, and drove the bonds from 10 other starts, and found 28 paths, repeats included. The choices were of these sorts: with only F drawn to Pd; with F drawn to Pd and C to Pd. 5 of the lowest paths were then tried in DFT. The record gives one that runs downhill from the gas if there is one, and otherwise the lowest, preferring those without side reactions. Each saddle has a negative curvature in DFT, and was followed down on both sides. A lower path, or another reaction altogether, may exist. Any barrier between the gas and the path's start wasn't searched for in DFT. Beside those counts, a second search from 31 new starts, with another learned potential, offered DFT one further path. The lowest product was sought from poses of the whole gas, and then by 416 relaxations in another learned potential, with the fragments set down at random sites or as in like cases' products. DFT relaxed 4 of the forms that those searches gave. The times that are listed leave out those searches' runs on the potentials.", "zero_point_terms": "They are harmonic, from the vibrations of 6 atoms at and around the reacting bonds, with all the others held.", "warnings": "The optimiser's points go through the program's interface for dynamics, which can warn of a trajectory's energy whenever the search jumps to an unrelated structure. A real change of electronic state at a given structure shows against its single point, and is then listed as a doubt."}, "known_errors": ["This sort of step hasn't been checked against measurements. Where 17 saddles from the same search were set against experiments, mostly for small molecules on silicon and metals, r²SCAN+rVV10's energy from the gas was off by 0.38 eV on average (70% of their mean size), and too low in 16. In a related check of 14 measured bonds of H, O, Cl and I atoms to metals, r²SCAN+rVV10 overbound by a mean 12% (28% in the four with a halogen), where RPBE erred by 5%.", "In a random 44 steps with a whole barrier, a harder search from another seed moved that by a mean 0.04 eV (3%), and lowered no highest saddle by over 0.05 eV, but in two it found only a barrier 0.3 or 0.5 eV (5 or 48%) higher. Of eight with a partial or stray path, it lowered one by 1.05 eV (75% of those barriers' mean). Of 11 with no barrier, it gave a saddle in one. ", "Energies are electronic ones, extrapolated to no smearing, with no zero-point, thermal or entropy terms and no spin–orbit coupling. They hold for this slab and coverage, and the slab's size wasn't varied for this case."], "doubts": ["Some of these results are doubtful; see the notes after them."], "reacting_bonds": {"mechanism_searched": "One C–F bond parts. The halves were drawn towards open atoms of the surface, but are free to end anywhere, or to part further.", "site_and_mechanism": "with only F drawn to Pd", "bonds_to_break": ["F66–C65"], "pairs_that_the_search_drew_together": ["Pd49–F66"]}, "outcome": "One saddle was found on the path.", "values": [{"quantity": "barrier", "definition": "The energy of the saddle less that of the path's start.", "eV": {"r²SCAN+rVV10": 2.24, "rev-vdW-DF2": 2.29, "RPBE": 2.46}, "agreement": "The slab's 2 methods with dispersion span 0.05 eV, or 2% of r²SCAN+rVV10's value.", "zero_point_term_to_add_eV": {"r²SCAN+rVV10": -0.11}}, {"quantity": "saddle's energy from the gas", "definition": "The energy of the saddle less that of the reactants apart. It's negative where the saddle lies below the gas's level.", "eV": {"r²SCAN+rVV10": 1.97, "rev-vdW-DF2": 2.15, "RPBE": 2.67}, "zero_point_term_to_add_eV": {"r²SCAN+rVV10": -0.1}}, {"quantity": "reverse barrier", "definition": "The energy of the saddle less that of the path's end.", "eV": {"r²SCAN+rVV10": 1.94, "rev-vdW-DF2": 1.79, "RPBE": 1.46}, "agreement": "The slab's 2 methods with dispersion span 0.15 eV, or 8% of r²SCAN+rVV10's value.", "zero_point_term_to_add_eV": {"r²SCAN+rVV10": -0.03}}, {"quantity": "largest rise", "definition": "Each method's own largest rise from one state to a later one, between the reactants and the products, among the states that it calculated. In r²SCAN+rVV10 it's from the path's start to the saddle.", "eV": {"r²SCAN+rVV10": 2.24, "rev-vdW-DF2": 2.29, "RPBE": 2.67}, "agreement": "The slab's 2 methods with dispersion span 0.05 eV, or 2% of r²SCAN+rVV10's value.", "zero_point_term_to_add_eV": {"r²SCAN+rVV10": -0.11}}, {"quantity": "adsorption energy", "definition": "The energy of the path's start less that of the reactants apart. It's negative where the gas binds, before it reacts. Only places near the reacting sites were searched.", "eV": {"r²SCAN+rVV10": -0.27, "rev-vdW-DF2": -0.14, "RPBE": 0.22}, "zero_point_term_to_add_eV": {"r²SCAN+rVV10": 0.01}}, {"quantity": "reaction energy", "definition": "The energy of the path's end less that of the reactants apart. It's negative where the step releases energy. The product is the minimum in which this path ends, and may not be the lowest.", "eV": {"r²SCAN+rVV10": 0.02, "rev-vdW-DF2": 0.36, "RPBE": 1.21}, "agreement": "The slab's 2 methods with dispersion agree on the sign, and span 0.34 eV.", "zero_point_term_to_add_eV": {"r²SCAN+rVV10": -0.07}}], "rate_constants": {"about": "log₁₀ of rates in s⁻¹ over one saddle at one site, by harmonic transition-state theory. Each takes its method's energies, and r²SCAN+rVV10's quantum vibrations of the atoms that the zero-point terms cover, with those under 50 cm⁻¹ raised to that. The spread is that of the methods with dispersion. It isn't the whole error, since tunnelling, other paths, anharmonic motion and the other atoms' entropy are left out. None is given where a barrier is too low for the theory, or from a molecule that the method binds by under 3kT. They haven't been checked against measurements, and aren't rates of growth or etching.", "tables": [{"of": "From the gas over the saddle. It's for a free site and an ideal gas at 1 Torr, and holds while adsorbed molecules mostly desorb again. None is given where they would mostly fill the site.", "rates": [{"celsius": 25, "log10_per_second": {"r²SCAN+rVV10": -28.8, "rev-vdW-DF2": -31.9, "RPBE": -40.8}, "spread_in_decades": 3.1}, {"celsius": 250, "log10_per_second": {"r²SCAN+rVV10": -14.4, "rev-vdW-DF2": -16.2, "RPBE": -21.3}, "spread_in_decades": 1.8}, {"celsius": 600, "log10_per_second": {"r²SCAN+rVV10": -6.6, "rev-vdW-DF2": -7.6, "RPBE": -10.6}, "spread_in_decades": 1.0}]}, {"of": "From the path's start over the saddle. The molecule can desorb instead, so this doesn't rank gases by how readily they react.", "rates": [{"celsius": 25, "log10_per_second": {"r²SCAN+rVV10": -23.1, "rev-vdW-DF2": -23.9, "RPBE": null}, "spread_in_decades": 0.8}, {"celsius": 250, "log10_per_second": {"r²SCAN+rVV10": -7.2, "rev-vdW-DF2": null, "RPBE": null}}, {"celsius": 600, "log10_per_second": {"r²SCAN+rVV10": 1.3, "rev-vdW-DF2": null, "RPBE": null}}]}, {"of": "Backwards from the path's end over the saddle.", "rates": [{"celsius": 25, "log10_per_second": {"r²SCAN+rVV10": -18.5, "rev-vdW-DF2": -16.0, "RPBE": -10.4}, "spread_in_decades": 2.5}, {"celsius": 250, "log10_per_second": {"r²SCAN+rVV10": -4.3, "rev-vdW-DF2": -2.9, "RPBE": 0.3}, "spread_in_decades": 1.4}, {"celsius": 600, "log10_per_second": {"r²SCAN+rVV10": 3.2, "rev-vdW-DF2": 4.1, "RPBE": 6.0}, "spread_in_decades": 0.9}]}]}, "notes": ["A separate search over sites and conformers found no product of this equation alone that lies more than 0.05 eV below this path's.", "In rev-vdW-DF2 the atoms' moments differ much from r²SCAN+rVV10's in the surface before the step, the path's start, the saddle and the path's end.", "In RPBE the atoms' moments differ much from r²SCAN+rVV10's in the surface before the step, the path's start, the saddle and the path's end."], "states": {"about": "All of these are r²SCAN+rVV10's, unless a key names another method. An atom's number is its place in the cell, and a bonded neighbour is any atom within about 1.3 times the sum of the covalent radii, which at a saddle can be a mere contact. Energies count from the surface before the step, with any arriving gas far away. An imaginary wavenumber is from DFT's curvature along a direction that the optimiser's model gave, so its size is a lower limit. Atoms' moments are Hirshfeld's. Where a molecule has no bound empty level, its LUMO is a state of its box. A d band's centre is taken from 10 eV below the Fermi level to 5 eV above. The dipole is the whole cell's, and is positive where its positive end is on top.", "in_order": [{"state": "the surface before the step", "is": "a minimum", "bonded_neighbours_Å": {"Pd49": "9 Pd at 2.75 to 2.76"}, "bader_charges_e": {"Pd49": -0.04}, "moments_muB": {"cell": 25.02, "Pd49": 0.33}, "work_function_eV": 5.27, "d_band_centres_from_the_fermi_level_eV": {"Pd49": -1.94}, "cell's_moment_by_method_muB": {"r²SCAN+rVV10": 25.0, "rev-vdW-DF2": 0.0, "RPBE": 0.0}, "dipole_e_Å": 0.0}, {"state": "the arriving gas", "is": "a molecule of CF₄", "lengths_Å": {"F66–C65": 1.32}, "bonded_neighbours_Å": {"C65": "F67 1.32, F66 1.32, F69 1.32, F68 1.32", "F66": "C65 1.32"}, "bader_charges_e": {"C65": 2.66, "F66": -0.66}, "homo_lumo_gap_eV": {"r²SCAN+rVV10": 10.81}}, {"state": "the path's start", "is": "a minimum", "energy_eV": -0.27, "lengths_Å": {"F66–C65": 1.33, "Pd49–F66": 3.77}, "bonded_neighbours_Å": {"Pd49": "9 Pd at 2.75 to 2.76", "C65": "F68 1.32, F66 1.33, F67 1.33, F69 1.33", "F66": "C65 1.33"}, "bader_charges_e": {"Pd49": -0.04, "C65": 2.65, "F66": -0.68, "sum over the atoms from the gas": -0.04}, "moments_muB": {"cell": 25.0, "Pd49": 0.33, "C65": 0.0, "F66": 0.0}, "work_function_eV": 5.11, "dipole_e_Å": 0.09}, {"state": "the saddle", "is": "a saddle", "energy_eV": 1.97, "lengths_Å": {"F66–C65": 2.2, "Pd49–F66": 2.35}, "imaginary_wavenumber_per_cm": 186, "bonded_neighbours_Å": {"Pd49": "9 Pd at 2.70 to 2.86", "C65": "F68 1.31, F69 1.32, F67 1.32", "F66": "Pd54 2.26, Pd50 2.33"}, "bader_charges_e": {"Pd49": 0.11, "C65": 2.11, "F66": -0.64, "sum over the atoms from the gas": -0.53}, "moments_muB": {"cell": 25.09, "Pd49": 0.41, "C65": -0.47, "F66": 0.05}, "work_function_eV": 5.28, "dipole_e_Å": 0.0, "other_bonds_since_the_reactants": "Pd50–F66 and Pd54–F66 formed"}, {"state": "the path's end", "is": "a minimum", "energy_eV": 0.02, "lengths_Å": {"F66–C65": 3.37, "Pd49–F66": 2.25}, "bonded_neighbours_Å": {"Pd49": "F66 2.25, 9 Pd at 2.69 to 2.86", "C65": "F69 1.34, F68 1.35, F67 1.36, Pd61 1.99", "F66": "Pd54 2.21, Pd50 2.24, Pd49 2.25"}, "bader_charges_e": {"Pd49": 0.16, "C65": 1.79, "F66": -0.64, "sum over the atoms from the gas": -0.85}, "moments_muB": {"cell": 25.06, "Pd49": 0.4, "C65": -0.01, "F66": 0.1}, "work_function_eV": 5.73, "dipole_e_Å": -0.27, "other_bonds_since_the_reactants": "Pd50–F66, Pd54–F66 and Pd61–C65 formed"}]}, "structures": {"about": "Positions in Å of the reacting groups and the atoms that hold them, with the vacuum along +z. The minima and saddles are r²SCAN+rVV10's. The slab is periodic in its plane, so two bonded atoms may be printed a cell apart.", "the path's start": "Pd49 0.00 6.35 12.73; Pd50 -1.37 8.74 12.72; Pd54 1.38 8.73 12.73; Pd61 -2.75 6.35 12.73; C65 -2.65 7.77 16.22; F66 -1.44 8.05 15.77; F67 -3.02 6.57 15.79; F68 -2.65 7.79 17.54; F69 -3.51 8.68 15.77", "the saddle": "Pd49 0.00 6.29 12.73; Pd50 -1.43 8.77 12.71; Pd54 1.41 8.75 12.75; Pd61 -2.77 6.34 12.71; C65 -1.42 7.67 15.99; F66 0.02 7.98 14.35; F67 -1.97 6.48 15.82; F68 -0.75 7.74 17.11; F69 -2.30 8.63 15.88", "the path's end": "Pd49 0.01 6.29 12.73; Pd50 -1.42 8.77 12.73; Pd54 1.44 8.77 12.73; Pd61 -2.77 6.33 12.86; C65 -2.80 6.25 14.84; F66 0.04 7.96 14.23; F67 -3.88 5.59 15.32; F68 -1.72 5.61 15.33; F69 -2.81 7.47 15.40"}, "notes_on_the_results": {"doubts": ["r²SCAN+rVV10 makes this slab magnetic, which is probably an artefact of the functional, and an adsorbate that quenches its moments pays for that."]}, "run_times": ["search for the step's paths with the learned potential PET-MAD and D3(BJ) (69 atoms): 1,912 s on 16 vCPUs (AMD EPYC).", "starts for a second search with the learned potential PET-MAD and D3(BJ) (69 atoms): 301 s on 8 vCPUs (AMD EPYC).", "searches for saddles and their ends with a learned potential, and not DFT (69 atoms): 123 s on one shared H100.", "single points on a second search's paths with the learned potential PET-MAD and D3(BJ) (69 atoms): 19 s on 4 vCPUs (AMD EPYC).", "r²SCAN+rVV10 relaxation, with the learned potential PET-MAD choosing the steps (64 atoms): 605 s on 16 vCPUs (AMD EPYC).", "r²SCAN+rVV10 single point, with a search for lower electronic states (64 atoms): 619 s on 16 vCPUs (Intel Xeon).", "r²SCAN+rVV10 relaxation of a molecule in the DFT code, with the learned potential PET-MAD choosing the steps (5 atoms): 15 s on 8 vCPUs (AMD EPYC).", "r²SCAN+rVV10 single point of a molecule in the DFT code, with a search for lower electronic states (5 atoms): 16 s on 8 vCPUs (AMD EPYC).", "r²SCAN+rVV10 search for saddles and their ends in the DFT code, with the learned potential PET-MAD choosing the steps (69 atoms): 12,185 s on 32 vCPUs (Intel Xeon).", "r²SCAN+rVV10 single point, with a search for lower electronic states, 8 runs (69 atoms): 375 to 796 s each on 32 vCPUs (AMD EPYC, AMD EPYC 9755, Intel Xeon, Intel Xeon 6975P-C).", "r²SCAN+rVV10 relaxation, with the learned potential PET-MAD choosing the steps, 5 runs (69 atoms): 589 to 1,136 s each on 32 vCPUs (AMD EPYC 9755, Intel Xeon, Intel Xeon 6975P-C).", "rev-vdW-DF2 single point of a molecule in the DFT code, with a search for lower electronic states (5 atoms): 10 s on 8 vCPUs (AMD EPYC).", "RPBE single point of a molecule in the DFT code, with a search for lower electronic states (5 atoms): 5 s on 8 vCPUs (AMD EPYC).", "rev-vdW-DF2 single point, with a search for lower electronic states (64 atoms): 246 s on 16 vCPUs (AMD EPYC).", "RPBE single point, with a search for lower electronic states (64 atoms): 292 s on 16 vCPUs (AMD EPYC).", "rev-vdW-DF2 single points on 3 structures in the DFT code, with a search for lower electronic states (69 atoms): 696 s on 32 vCPUs (AMD EPYC).", "RPBE single points on 3 structures in the DFT code, with a search for lower electronic states (69 atoms): 1,545 s on 32 vCPUs (Intel Xeon).", "r²SCAN+rVV10 force constants by finite differences in the DFT code, 3 runs (69 atoms): 1,741 to 3,101 s each on 32 vCPUs (AMD EPYC, Intel Xeon).", "r²SCAN+rVV10 force constants by finite differences in the DFT code (5 atoms): 65 s on 8 vCPUs (AMD EPYC).", "r²SCAN+rVV10 force constants by finite differences in the DFT code (64 atoms): 1,200 s on 16 vCPUs (Intel Xeon)."]}